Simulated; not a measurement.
{"formula": "HfPd5Sn", "space_group": "P4/mmm", "property": "relaxed structure and formation energy", "method": {"name": "r²SCAN", "program": "dft", "known_error": "On alloys and other crystals with few anions or none in our tests, it missed measured formation enthalpies by 0.05 eV per atom and volumes by 1.5% on average. Its competing phases and elements may have used any of our builds. Put on one zero, their energies agreed within 0.13 meV per atom in nine of ten, but about one magnetic run in fifty ended in another state."}, "notes": ["The values with spin–orbit coupling rest on a further run, with no atom moved. All the others leave it out.", "The hull is built from a list of measured and predicted phases of these elements, in the same method. Most of those were relaxed by a learned potential and then loosely by DFT, which in a few left the potential's cell as it was.", "In our tests the cohesive energies of 22 transition metals missed by 0.4 eV per atom on average, and a compound carries its elements' errors in proportion.", "The states at the Fermi level are averaged over about 0.1 eV.", "A label such as Pd1 counts that element's sites, in the structure's order.", "The formation energy is relative to hcp Hf, fcc Pd (ferromagnetic in r²SCAN, unlike the real metal; the moments lower that metal by about 10 meV per Pd atom) and grey Sn.", "Our list of phases has no other structure of this formula, so none was compared.", "r²SCAN puts grey tin, the reference for Sn, about 0.1 eV per atom too far below white tin, the metal (against the real difference in Mehl et al., arXiv:2010.07168). So a metal's formation energy can be about 0.1 eV too high for each Sn atom, as our fit to measured intermetallics also finds, with a wide scatter. That changes its energy above the hull only where elemental Sn is a competing phase."], "values": {"formation_energy_eV_per_atom": -0.706, "energy_above_hull_meV_per_atom": 24, "cohesive_energy_eV_per_atom": 5.01, "band_gap_eV": 0.0, "states_at_fermi_level_per_eV_per_atom": 0.2, "unenhanced_sommerfeld_coefficient_mJ_per_K2_per_mol_of_atoms": 0.48, "density_g_per_cm3": 11.43, "volume_Å3_per_atom": 17.2, "magnetic_order": "none", "formation_energy_with_spin_orbit_eV_per_atom": -0.703, "band_gap_with_spin_orbit_eV": 0.0, "states_at_fermi_level_with_spin_orbit_per_eV_per_atom": 0.2, "dimensions_of_bonding": 3, "is_polar": false, "nearest_neighbours_Å": {"Pd–Sn": 2.68, "Hf–Pd": 2.79, "Pd–Pd": 2.79}, "neighbours": {"Hf": "12 Pd (8 at 2.79 and 4 at 2.86 Å) [cuboctahedron]", "Pd1": "8 Pd at 2.79 Å and 4 Hf at 2.86 Å [cuboctahedron]", "Pd2": "2 Sn at 2.68 Å, 2 Hf at 2.79 Å and 6 Pd (2 at 2.79 and 4 at 2.86 Å)", "Sn": "8 Pd at 2.68 Å [distorted cube]"}, "lowest_mixture_of_other_formulas": [{"formula": "HfPd3", "space_group": "P6_3/mmc", "share_of_atoms": 0.571, "formation_energy_eV_per_atom": -0.881, "structure_is_from": "the Materials Project"}, {"formula": "Pd2Sn", "space_group": "Pnma", "share_of_atoms": 0.429, "formation_energy_eV_per_atom": -0.528, "structure_is_from": "the Materials Project"}], "energy_above_that_mixture_meV_per_atom": 24}, "structure": {"cell": {"a": 4.039, "c": 7.383}, "sites": [["Hf", "1a", 0, 0, 0], ["Pd", "1c", 0.5, 0.5, 0], ["Pd", "4i", 0, 0.5, 0.2607], ["Sn", "1d", 0.5, 0.5, 0.5]], "relaxed_in": "r²SCAN", "before_relaxation": {"source": "a guess, made by putting other elements into a known structure and scaling its cell", "space_group": "P4/mmm", "cell": {"a": 4.148, "c": 7.183}, "sites": [["Hf", "1a", 0, 0, 0], ["Pd", "1c", 0.5, 0.5, 0], ["Pd", "4i", 0, 0.5, 0.2818], ["Sn", "1d", 0.5, 0.5, 0.5]]}}, "notes_on_the_results": {"notes": ["DFT reaches this structure both by itself and after a learned potential has taken the relaxation's first steps. No distortion of lower symmetry was looked for, except any that an order of spins or orbitals brings, so the crystal may be unstable against one.", "No lower state came from starting with parallel spins.", "Its electrons could fill whole bands, but these overlap the next by at least 1.84 eV."]}, "run_times": {"relaxation_and_ground_state": ["The learned potential PET-MAD, first guess at the structure, which DFT may not use (7 atoms): 11 s on 4 vCPUs (AMD EPYC).", "r²SCAN single point, 6 runs (7 atoms): from 7 s (294 k-points, light settings) to 13 s (720 k-points) on 4 vCPUs (AMD EPYC), summing to 58 s.", "r²SCAN relaxation, 2 runs (7 atoms): 11 s (128 k-points, 5 steps) and 15 s (300 k-points, 6 steps) on 4 vCPUs (AMD EPYC).", "r²SCAN relaxation (7 atoms, 720 k-points, 5 steps): 9 s on 16 vCPUs (AMD EPYC).", "r²SCAN single point with band energies (7 atoms, 384 k-points, bands at 186 k-points): 15 s on 4 vCPUs (AMD EPYC).", "r²SCAN single point with density of states (7 atoms, 144 k-points, 1,152-point k-mesh for the density of states): 16 s on 4 vCPUs (AMD EPYC).", "r²SCAN+SOC single point with density of states (7 atoms, 144 k-points, 1,152-point k-mesh for the density of states): 16 s on 16 vCPUs (AMD EPYC).", "Together these used 15 vCPU-minutes."]}}